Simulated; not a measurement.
{"formula": "Ba2RhTaO6", "space_group": "Fm-3m", "property": "elastic stiffness", "method": {"name": "r²SCAN, from the stresses under strains of about 1% with the atoms relaxed, at 0 K", "program": "dft", "known_error": "In our tests of r²SCAN on semiconductors and insulators without moments, the bulk modulus was typically 6% from the measured one (167 crystals), and the shear modulus 4%, mostly too high (57)."}, "notes": ["The constants are the independent ones, in Voigt's notation.", "The first three moduli are a polycrystal's, as Hill's means of Reuss's and Voigt's bounds, and they give the sound speeds and the Debye temperature. The hydrostatic bulk modulus is a single crystal's, in the limit of zero pressure. The minimum conductivity is Cahill's estimate of what vibrations alone would carry in the same solid fully disordered, at high temperature, and isn't the crystal's.", "An elastically stable crystal can still have unstable vibrations.", "The values leave out spin–orbit coupling.", "The remaining notes are on the crystal's structure and ground state.", "In our tests on compounds of Rh, Ir, Pd, Pt or Au with oxygen or a halogen, the gap in r²SCAN was typically 30 to 50% narrower than HSE06's, which may itself be too wide."], "caution": "The crystal's structure or ground state is in some doubt; see the notes after the results.", "structure": {"cell": {"a": 8.101}, "sites": [["Ba", "8c", 0.25, 0.25, 0.25], ["Rh", "4a", 0, 0, 0], ["Ta", "4b", 0.5, 0.5, 0.5], ["O", "24e", 0.2546, 0, 0]], "relaxed_in": "r²SCAN", "starting_structure": "a calculated one from the Alexandria database"}, "values": {"bulk_modulus_GPa": 178, "shear_modulus_GPa": 103, "young_modulus_GPa": 259, "poisson_ratio": 0.26, "elastically_stable": true, "elastic_constants_GPa": {"C11": 347, "C12": 94.0, "C44": 89.4}, "density_g_per_cm3": 8.18, "hydrostatic_bulk_modulus_GPa": 178, "bulk_modulus_bounds_GPa": [178, 178], "shear_modulus_bounds_GPa": [101, 104], "universal_anisotropy_index": 0.14, "bulk_over_shear_modulus": 1.73, "young_moduli_along_x_y_z_GPa": [307, 307, 307], "linear_compressibilities_along_x_y_z_per_TPa": [1.87, 1.87, 1.87], "longitudinal_sound_speed_km_per_s": 6.21, "transverse_sound_speed_km_per_s": 3.55, "mean_sound_speed_km_per_s": 3.94, "debye_temperature_K": 495, "minimum_lattice_thermal_conductivity_W_per_m_K": 1.3}, "ground_state": {"method": "r²SCAN", "program": "dft", "energy_above_hull_meV_per_atom": 17, "magnetic_order": "none"}, "notes_on_the_results": {"notes": ["The remaining notes are on the crystal's structure and ground state.", "The crystal lies 17 meV per atom above another structure of this formula, one built by analogy with a form of Ba₂CrTaO₆, in space group P6_3/mmc."]}, "run_times": {"this_property": ["r²SCAN relaxation in a fixed cell for the elastic constants, 2 runs (10 atoms, 5×5×5 k-mesh, 4 steps): 21 s each on 4 vCPUs (Intel Xeon)."]}}